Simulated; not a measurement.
{"formula": "Hf4InC2Te", "space_group": "P-6m2", "property": "plasma frequency and Fermi velocity", "method": {"name": "r²SCAN", "program": "The DFT code and BoltzTraP2 26.3.1", "known_error": "In our tests on 28 metals, its plasma frequencies missed the measured ones by 13% in the median and were mostly too high, most of all in the magnets Fe and FeSn, at 1.7 and 2.6 times the measured."}, "notes": ["BoltzTraP2 interpolated the bands from 1827 irreducible k-points. The sums over the Fermi surface are at 300 K, without spin–orbit coupling. The plasma frequency is Drude's, unscreened. All electrons are taken to have one mean free path λ, which isn't calculated. Correlations that make electrons heavier are left out."], "values": {"plasma_frequency_eV": 3.15, "rms_fermi_velocity_1e5_m_per_s": 6.32, "resistivity_times_mean_free_path_1e-16_ohm_m2": 32.5, "lowest_plasma_frequency_eV": 1.6, "highest_plasma_frequency_eV": 3.69, "resistivity_times_mean_free_path_along_best_axis_1e-16_ohm_m2": 24.1, "resistivity_times_mean_free_path_along_worst_axis_1e-16_ohm_m2": 108}, "structure": {"cell": {"a": 3.414, "c": 13.936}, "sites": [["Hf", "2g", 0, 0, 0.3458], ["Hf", "2h", "1/3", "2/3", 0.1752], ["In", "1a", 0, 0, 0], ["C", "2i", "2/3", "1/3", 0.2599], ["Te", "1d", "1/3", "2/3", 0.5]], "relaxed_in": "r²SCAN", "starting_structure": "a calculated one from the Open Quantum Materials Database"}, "ground_state": {"method": "r²SCAN", "program": "dft", "energy_above_hull_meV_per_atom": 50, "magnetic_order": "none"}, "notes_on_the_results": {"notes": ["The plasma frequency is 3.69 eV in the ab plane and 1.60 along c, with a root mean square of 3.15. On their own k-mesh, these sums have 0.17 states per eV and atom at the Fermi level.", "The resistivity times λ is 24.1 × 10⁻¹⁶ Ω m² in the ab plane and 108 along c, with a harmonic mean of 32.5."]}, "run_times": {"this_property": ["r²SCAN single point with band energies, 2 runs (8 atoms, 432 k-points): 24 s (bands at 72 k-points) and 26 s (bands at 120 k-points) on 4 vCPUs (AMD EPYC).", "r²SCAN single point with band energies, 7 runs (8 atoms, 432 k-points): from 16 s (bands at 300 k-points) to 60 s (bands at 1,827 k-points) on 16 vCPUs (AMD EPYC), summing to 3.3 min.", "BoltzTraP2, band interpolation and Boltzmann transport, 5 runs (8 atoms, 7 bands): from 6 s (300 irreducible k-points) to 38 s (1,827 irreducible k-points) on 4 vCPUs (AMD EPYC), summing to 71 s.", "Together these used 60 vCPU-minutes."]}}